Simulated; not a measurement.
{"formula": "DyPt2Si2", "space_group": "I4/mmm", "property": "relaxed structure and formation energy", "method": {"name": "r²SCAN", "program": "our DFT code", "known_error": "On compounds of trivalent lanthanides with 4f in the core in our tests, it missed measured volumes by 1.5% and five formation enthalpies by 0.1 eV per atom on average. Its competing phases and elements may have used any of our builds. Put on one zero, their energies agreed within 0.13 meV per atom in nine of ten, but about one magnetic run in fifty ended in another state."}, "notes": ["A learned potential took the relaxation's first steps, and DFT finished it. No distortion of lower symmetry was looked for, except any that an order of spins or orbitals brings, so the crystal may be unstable against one.", "The values with spin–orbit coupling rest on a further run, with no atom moved. All the others leave it out. In our tests on six compounds, our DFT code and VASP differed by 0.01 eV per atom on average in the coupling's effect on the formation energy. The coupling's change in the states at the Fermi level is from a coarse mesh of k-points, which in our tests left it up to 0.06 per eV per atom off.", "The hull is built from a list of measured and predicted phases of these elements, in the same method. Most of those were relaxed by a learned potential and then loosely by DFT, which in a few left the potential's cell as it was.", "The states at the Fermi level are averaged over about 0.1 eV.", "The formation energy is relative to hcp Dy (taken without spin, though weak 5d moments would lower that metal by about 20 meV per atom in r²SCAN with 4f frozen), fcc Pt and diamond Si.", "The relaxed crystal is itself among the listed phases, one from the Materials Project.", "Dy is calculated as trivalent, with its 4f electrons held in the core, so their moment and levels are left out. Its PAW file is pslibrary's, regenerated with an added f projector that was set by agreement with VASP.", "Holding 4f in the core leaves false steps in formation energy from one lanthanide to the next. The energy above the hull mostly cancels these steps. A frozen 4f shell overstates the lanthanides' contraction.", "Its values with spin–orbit coupling are our DFT code's without it, plus the changes that VASP finds in r²SCAN, since our DFT code can't add it with our PAW files that hold 4f electrons in the core."], "caution": "Some of these results are doubtful; see the notes after them.", "structure": {"cell": {"a": 4.163, "c": 9.819}, "sites": [["Dy", "2a", 0, 0, 0], ["Pt", "4d", 0, 0.5, 0.25], ["Si", "4e", 0, 0, 0.3818]], "relaxed_in": "r²SCAN", "before_relaxation": {"source": "a calculated one from the Materials Project", "space_group": "I4/mmm", "cell": {"a": 4.194, "c": 9.87}, "sites": [["Dy", "2a", 0, 0, 0], ["Pt", "4d", 0, 0.5, 0.25], ["Si", "4e", 0, 0, 0.3823]]}}, "values": {"formation_energy_eV_per_atom": -1.102, "energy_above_hull_meV_per_atom": 72, "band_gap_eV": 0.0, "states_at_fermi_level_per_eV_per_atom": 0.52, "unenhanced_sommerfeld_coefficient_mJ_per_K2_per_mol_of_atoms": 1.23, "density_g_per_cm3": 11.88, "volume_Å3_per_atom": 17.02, "magnetic_order_without_4f_moments": "none", "formation_energy_with_spin_orbit_eV_per_atom": -1.074, "band_gap_with_spin_orbit_eV": 0.0, "states_at_fermi_level_with_spin_orbit_per_eV_per_atom": 0.51, "dimensions_of_bonding": 3, "is_polar": false, "nearest_neighbours_Å": {"Si–Si": 2.32, "Pt–Si": 2.45, "Dy–Si": 3.16}, "neighbours": {"Dy": "8 Si at 3.16 Å and 8 Pt at 3.22 Å [2 more Si at 3.75 Å]", "Pt": "4 Si at 2.45 Å, 4 Pt at 2.94 Å and 4 Dy at 3.22 Å", "Si": "1 Si at 2.32 Å, 4 Pt at 2.45 Å and 4 Dy at 3.16 Å [1 more Dy at 3.75 Å]"}, "lowest_mixture_of_other_formulas": [{"formula": "Dy3Pt4Si6", "space_group": "P2_1/m", "share_of_atoms": 0.52, "formation_energy_eV_per_atom": -1.108, "structure_is_by_analogy": true}, {"formula": "DyPt3Si2", "space_group": "C2/m", "share_of_atoms": 0.48, "formation_energy_eV_per_atom": -1.117, "structure_is_from": "Alexandria"}], "energy_above_that_mixture_meV_per_atom": 11}, "notes_on_the_results": {"notes": ["In a separate calculation of its elastic constants at 0 K, a strain lowered the structure's energy, so it came out mechanically unstable. These values are for it undistorted.", "The crystal lies 72 meV per atom above another structure of this formula, one from the Materials Project in space group P4/nmm. That structure has a formation energy of −1.173 eV per atom and 17.1 Å³ per atom, and is listed with 10 atoms in its primitive cell. On its own mesh of k-points, that structure's gap is zero in r²SCAN. The Materials Project or the COD lists a sample in that space group.", "No lower state came from starting with parallel or opposed spins."]}, "run_times": {"relaxation_and_ground_state": ["The learned potential PET-OMat, first guess at the structure, which DFT may not use (5 atoms): 9 s on 4 vCPUs (AMD EPYC).", "Our DFT code, r²SCAN single point, 13 runs: from 4 s (5 atoms, 392 k-points, light settings) to 20 s (10 atoms, 216 k-points, spin-polarised, light settings) on 4 vCPUs, summing to 2.0 min.", "Our DFT code, r²SCAN relaxation (5 atoms, 512 k-points, 6 steps): 16 s on 4 vCPUs (Intel Xeon Platinum 8488C).", "Our DFT code, r²SCAN single point with band energies (5 atoms, 512 k-points, bands at 284 k-points): 8 s on 4 vCPUs (AMD EPYC 9R45)."]}}